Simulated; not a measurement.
{"formula": "La3Ga3Al8", "space_group": "Immm", "property": "Bader charges", "method": {"name": "r²SCAN, with Bader's analysis of the density", "program": "our DFT code", "known_error": "In our tests on over 100 crystals, our DFT code's and VASP's mean charges of an element differed by 0.01 e in the median, and by about 0.3 e at most, in perchlorates, where our DFT code's match a calculation with all the electrons."}, "notes": ["Sites are numbered by element in the order of the structure's list, and are given only where an element's atoms differ by 0.05 e or more.", "A Bader charge is not an oxidation state: in a salt it's usually smaller, and in an alloy it also counts how the atoms share the space.", "Our own script averages the atoms' charges, and gives any maximum of the density on a bond between two like atoms of a non-metal or metalloid to those atoms.", "Electrons between the atoms, as in an electride, count as an atom's unless the density has a maximum there."], "structure": {"cell": {"a": 4.472, "b": 10.188, "c": 12.922}, "sites": [["La", "2a", 0, 0, 0], ["La", "4i", 0, 0, 0.3216], ["Ga", "2d", 0.5, 0, 0.5], ["Ga", "4h", 0, 0.2222, 0.5], ["Al", "8l", 0, 0.2699, 0.14], ["Al", "8l", 0, 0.3695, 0.3346]], "relaxed_in": "r²SCAN", "starting_structure": "a calculated one from the Alexandria database"}, "values": {"mean_charges_e": {"La": 1.28, "Ga": -0.88, "Al": -0.15}, "charges_of_unlike_sites_e": {"Ga1": -0.52, "Ga2": -1.06}, "mean_basin_volumes_Å3": {"La": 23.0, "Ga": 23.1, "Al": 19.5}}, "ground_state": {"method": "r²SCAN", "program": "our DFT code", "energy_above_hull_meV_per_atom": 64, "magnetic_order": "none"}, "run_times": {"this_property": ["Our DFT code, r²SCAN single point with Bader charges (14 atoms, 288 k-points): 17 s on 16 vCPUs (AMD EPYC)."]}}